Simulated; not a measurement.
{"formula": "Na4Tb3BiS8", "space_group": "R-3m", "property": "band gap", "method": {"name": "HSE06, without phonons or spin–orbit coupling, but for the values that name the coupling", "program": "Our DFT code (and our DFT code for the ground state's spin–orbit coupling)", "known_error": "In our tests on 56 compounds of Tl, Pb or Bi, HSE06 without spin–orbit coupling missed the measured gap by 0.5 eV on average, and was usually too wide."}, "notes": ["Whether the gap is direct is left open, since the calculated cell is nearly 4 copies of a smaller one, whose bands it folds together.", "Real 4f levels can lie within the gap, and absorb light below it.", "In our tests on 16 gaps under 4 eV, HSE06 with the coupling was 0.2 eV narrower than measured on average, and it can be 1 eV narrower in an ionic crystal.", "The remaining notes are on the crystal's structure and ground state.", "Tb is calculated as trivalent, with its 4f electrons held in the core, so their moment and levels are left out. Its PAW file is pslibrary's, regenerated with an added f projector that was set by agreement with VASP."], "values": {"band_gap_eV": 3.12, "gap_type": null, "least_direct_gap_eV": null, "band_gap_with_spin_orbit_eV": 2.93}, "structure": {"cell": {"a": 8.02, "c": 19.912}, "sites": [["Na", "3a", 0, 0, 0], ["Na", "9e", 0.5, 0, 0], ["Tb", "9d", 0.5, 0, 0.5], ["Bi", "3b", 0, 0, 0.5], ["S", "6c", 0, 0, 0.2427], ["S", "18h", 0.164, 0.836, 0.0894]], "relaxed_in": "r²SCAN", "starting_structure": "a calculated one from the Alexandria database"}, "ground_state": {"method": "r²SCAN", "program": "Our DFT code, and our DFT code for spin–orbit coupling", "energy_above_hull_meV_per_atom": 0, "band_gap_eV": 2.68, "band_gap_with_spin_orbit_eV": 2.49, "magnetic_order_without_4f_moments": "none"}, "notes_on_the_results": {"notes": ["The gap with spin–orbit coupling is HSE06's, less the 0.19 eV that the coupling takes from the gap in r²SCAN on this structure. That is only an estimate. HSE06 itself wasn't run with the coupling, which the build that ran it can't add with 4f electrons in the core.", "The remaining notes are on the crystal's structure and ground state.", "The earlier builds can't add it with PAW files that hold 4f electrons in the core. The two runs' gaps are 2.48 eV with the coupling and 2.67 eV without it, and the gap that is given adds that change to the ground state's own."]}, "run_times": {"this_property": ["Our DFT code, HSE06 single point with band energies (16 atoms, 3×3×3 k-mesh, bands at 4 k-points): 50 s on 16 vCPUs (AMD EPYC)."]}}